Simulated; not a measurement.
{"formula": "Hg2TeO4", "space_group": "C2/c", "property": "spin–orbit splittings at the band edges", "method": {"name": "r²SCAN with spin–orbit coupling", "program": "dft", "known_error": "In our tests on 11 semiconductors with no atom heavier than tellurium, r²SCAN's split-off energies were typically 5% under the measured ones (in Carrier and Wei, arXiv:cond-mat/0403409), while its gaps are usually too narrow, and its spin splittings have had only one test against measurement (Sakano et al., arXiv:1205.3005)."}, "notes": ["The bands, and so the gap, were made self-consistent with spin–orbit coupling, with no atom moved.", "The crystal has an inversion, which with time reversal keeps every level twofold, so no band's spins are split.", "Coordinates of k are in the reciprocal axes of the conventional cell.", "The remaining notes are on the crystal's structure and ground state.", "The gap in r²SCAN+rVV10 is typically 20 to 30% too narrow, by our tests."], "values": {"r²SCAN_gap_without_the_coupling_eV": 2.08, "r²SCAN_gap_with_the_coupling_eV": 2.1, "valence_top_at": "near k = (0.17, 0, −0.02)", "conduction_bottom_at": "near k = (0.48, 0.01, 0.04)", "valence_spin_splitting_meV": 0, "valence_spin_splitting_coefficient_α_eV_Å": 0, "conduction_spin_splitting_meV": 0, "conduction_spin_splitting_coefficient_α_eV_Å": 0}, "structure": {"cell": {"a": 9.219, "b": 10.435, "c": 5.082, "beta": 108.74}, "sites": [["Hg", "8f", 0.1385, 0.1418, 0.2569], ["Te", "4e", 0, 0.5813, 0.25], ["O", "8f", 0.1205, 0.444, 0.1438], ["O", "8f", 0.1388, 0.2941, 0.7158]], "relaxed_in": "r²SCAN+rVV10", "starting_structure": "a calculated one, made by putting other elements into a structure from the Materials Project or the Crystallography Open Database and relaxing it with the learned potential PET-OMat"}, "ground_state": {"method": "r²SCAN+rVV10", "program": "dft", "energy_above_hull_meV_per_atom": 9, "magnetic_order": "none"}, "notes_on_the_results": {"notes": ["Without the coupling, neither edge is a threefold level that lies clear of the other bands, so no split-off energy is given."]}, "run_times": {"this_property": ["r²SCAN single point, 2 runs (14 atoms): 7 s (45 k-points) and 28 s (192 k-points) on 4 vCPUs (Intel Xeon 6975P-C).", "r²SCAN single point with band energies, 2 runs (14 atoms, 45 k-points): 11 s (bands at 23 k-points) and 24 s (bands at 92 k-points) on 4 vCPUs (Intel Xeon 6975P-C).", "r²SCAN+SOC single point with band energies (14 atoms, 45 k-points, with a search for the band edges over many further k-points): 13 s on 16 vCPUs (Intel Xeon).", "Together these used 8.1 vCPU-minutes."]}}